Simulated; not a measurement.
{"formula": "TaCl5", "space_group": "C2/m", "property": "relaxed structure and ground state", "method": {"name": "r²SCAN+D3", "program": "dft", "in_general": "The crystal is relaxed with density functional theory in a plane-wave PAW code, using r²SCAN+D3, with spin. That is r²SCAN, a meta-GGA functional, with the D3(BJ) correction for dispersion forces. DFT starts from a learned potential's guess (PET-MAD or PET-OMat) where that lies near the starting structure, and from the starting structure too where the guess goes far. A few collinear magnetic orders are tried wherever a moment survives, and the relaxation keeps the starting symmetry unless such an order lowers it. All this is at 0 K, for perfectly ordered crystals, without zero-point energy, spin–orbit coupling or a Hubbard U. D3 adds an attraction between pairs of atoms, whose strength goes by their elements and their numbers of neighbours. It is used with Becke–Johnson damping and without its three-body term. D4 has one, but its pair terms differ too, since they depend on charges and have other fitted numbers. In the binding between layers, chains or molecules, that difference outweighed the triples in about half of 38 crystals that we compared. For some elements the pairs' strength can change abruptly with the number of neighbours, which put steps of up to 75 meV per atom in the energies of their measured crystals as we scaled the cells. Such steps turned up with Cr, Mn, Fe, Co, Ni, Ge, Mo, Tc, Ru, Pd, In, Sn, W, Re, Tl and Pb, though seldom with some of them."}, "structure": {"cell": {"a": 18.381, "b": 17.816, "c": 5.852, "beta": 90.56}, "sites": [["Ta", "4g", 0, 0.1104, 0], ["Ta", "8j", 0.1668, 0.3895, 0.4818], ["Cl", "4i", 0.0518, 0, 0.2258], ["Cl", "4i", 0.2816, 0, 0.7408], ["Cl", "4i", 0.385, 0, 0.2962], ["Cl", "8j", 0.0556, 0.1914, 0.2425], ["Cl", "8j", 0.0654, 0.4021, 0.2481], ["Cl", "8j", 0.1014, 0.0977, 0.7728], ["Cl", "8j", 0.1113, 0.3088, 0.7222], ["Cl", "8j", 0.2224, 0.3088, 0.2417], ["Cl", "8j", 0.2318, 0.0977, 0.2851]], "relaxed_in": "r²SCAN+D3", "starting_structure": "a measured one from the Crystallography Open Database", "before_relaxation": {"space_group": "C2/m", "cell": {"a": 18.278, "b": 17.766, "c": 5.85, "beta": 90.62}, "sites": [["Ta", "4g", 0, 0.1106, 0], ["Ta", "8j", 0.1667, 0.3893, 0.4772], ["Cl", "4i", 0.052, 0, 0.225], ["Cl", "4i", 0.2806, 0, 0.7446], ["Cl", "4i", 0.3858, 0, 0.3014], ["Cl", "8j", 0.056, 0.1915, 0.2408], ["Cl", "8j", 0.0651, 0.4019, 0.244], ["Cl", "8j", 0.1021, 0.0974, 0.7735], ["Cl", "8j", 0.1109, 0.3089, 0.7155], ["Cl", "8j", 0.2226, 0.3087, 0.2389], ["Cl", "8j", 0.2316, 0.0976, 0.2893]]}}, "values": {"volume_Å3_per_atom": 26.62, "density_g_per_cm3": 3.72, "formation_energy_eV_per_atom": -1.638, "band_gap_eV": 3.07, "least_direct_gap_eV": 3.08, "magnetic_order": "none"}, "measured": ["Measured at 193 K: a = 18.278 Å, b = 17.766 Å, c = 5.850 Å and β = 90.62° (Rabe and Müller, Zeitschrift für Kristallographie - New Crystal Structures 215, 1, 2000; COD 8101222). The relaxed volume is 0.9% larger. In the measured cell, the relaxed fractional coordinates put every atom within 0.04 Å of its measured place."], "notes_on_the_results": {"notes": ["Relaxed TaCl₅: space group C2/m, 36 atoms in the primitive cell, 26.62 Å³ per atom, 3.72 g/cm³", "Neighbours: Ta1 and Ta2 have 6 Cl at 2.26 to 2.55 Å [TaCl₆ octahedron, uneven bonds, angles 79 to 101°]. Cl1, Cl2 and Cl3 have 2 Ta at 2.55 Å (101° apart). Cl4, Cl5, Cl6, Cl7, Cl8 and Cl9 have 1 Ta at 2.26 to 2.31 Å. The shortest Ta–Ta distance is 3.94 Å.", "The strongest bonds, judged by their lengths, form separate Ta₂Cl₁₀ groups, and the shortest contact between those is Cl–Cl at 3.60 Å.", "Formation energy: −1.638 eV per atom, from bcc Ta (space group Im-3m) and Cl₂ molecules.", "Magnetism: no moments survive from a start with parallel spins.", "Band gap (r²SCAN+D3): 3.07 eV, indirect, from Γ to the zone-boundary point k = (1, 0, 0). The least direct gap is 3.08 eV, at Γ. Here k is in the reciprocal axes of the conventional cell."]}, "run_times": {"this_calculation": ["The learned potential PET-MAD, first guess at the structure, which DFT may not use (36 atoms): 17 s on 4 vCPUs (AMD EPYC).", "r²SCAN+D3 single point (36 atoms, 12 k-points, spin-polarised): 11 s on 16 vCPUs (AMD EPYC).", "r²SCAN+D3 relaxation, 2 runs (36 atoms): 15 s (48 k-points, 2 steps) and 17 s (12 k-points, 7 steps) on 16 vCPUs (AMD EPYC).", "r²SCAN+D3 single point with band energies, 3 runs (36 atoms, 12 k-points): from 9 s (bands at 17 k-points) to 24 s (bands at 24 k-points) on 16 vCPUs (AMD EPYC), summing to 44 s.", "s-dftd3, D3 dispersion energies at several volumes (36 atoms): 1 s on 4 vCPUs (AMD EPYC).", "Together these used 24 vCPU-minutes."]}}